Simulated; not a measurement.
{"material": "Ir(001) on HfO₂(−111) (baddeleyite structure)", "family": "metal films on oxides and halides", "design": {"metal": "Ir(001)", "substrate": "HfO2(-111)"}, "interface": "Ir(001) on HfO₂(−111) (baddeleyite structure)", "metal_structure": "fcc", "model": "A clean film on a clean face, at 0 K. It is strained to a common cell with at least six of its atoms to a layer, and never to a smaller one or a multiple of that, even where the two lattices match, so it usually meets the face at many different sites. The work of adhesion is the work to part them, or twice the metal's surface energy if that is less. The contact angle follows from it by the Young–Dupré equation.", "method": "r²SCAN+rVV10 with PAW at 450 eV, in the DFT code. The learned potential PET-MAD searched for the face's reconstruction and the film's placing, and DFT relaxed the lowest that it found, with the ceramic's lower half held and the film's outer layers rigid. There is no dipole correction. Each material's crystal and surface energy, and an insulator's band edges, were calculated once beforehand, and aren't among this design's timed runs.", "check_against_measurements": {"summary": "The work of adhesion was compared with published wetting, mostly read at second hand (Harding 1970, Ogino 1973, Li 1992, Gladkikh 2015, and others). Nearly all is of liquid drops, whose works were divided by 0.78, the median ratio of the liquids' measured tensions to the calculated surface energies. On 46 pairs, changes were 0.73 J/m² off, against 0.84 for predicting none, but changes of substrate alone were no better than predicting none, and Fe, Co and Ni on silica came out about 1 J/m² too low. So the least change is supported only for a change of metal. A single contact angle, fitted to all pairs, does better, at 0.60. Pairs that reacted in the laboratory were left out, though some are allowed here, such as Ti on MgO. The angle was not scored, and the height and the barrier are unchecked. Three pairs that were found later, on Y₂O₃ and BaTiO₃, were missed by 0.4 to 0.6 J/m², and leave those figures nearly as they are. Only 16 of the listed crystals were compared, so the rest are unchecked, as are films of Sb, Bi and compounds.", "properties": {"work of adhesion": {"bar": "missed, with an error in a change of 0.73 J/m² where at most 0.45 was allowed, and 73% of signs right where 80% were needed", "least_change_taken_as_resolved": "0.8 J/m²"}}, "failed": {"a work of adhesion's change between two substrates": "an error in a change of 0.68 J/m², against a bar of 0.45 and 0.60 for predicting no change"}}, "work_of_adhesion_J_per_m2": 1.58, "work_to_part_J_per_m2": 1.58, "work_to_part_before_sides_relax_J_per_m2": 2.46, "work_to_part_by_PET_MAD_J_per_m2": 0.86, "given_back_as_sides_relax_J_per_m2": {"film": 0.21, "ceramic": 0.66}, "contact_angle_degrees": 124, "metal_surface_energy_J_per_m2": 3.55, "ceramic_surface_energy_mean_of_both_faces_J_per_m2": 1.49, "first_layer_above_highest_ceramic_atom_angstrom": 1.57, "first_layer_to_nearest_ceramic_atom": {"Ir–O": {"least_angstrom": 2.08, "mean_angstrom": 2.57, "film_atoms": 12, "film_atoms_near_the_least": 7, "near_means_within_angstrom": 0.35}, "Ir–Hf": {"least_angstrom": 2.77, "mean_angstrom": 3.17, "film_atoms": 12, "film_atoms_near_the_least": 6, "near_means_within_angstrom": 0.35}}, "in_the_top_angstrom_of_a_cell_of_the_bare_face": "4 O and 1 Hf", "area_angstrom2": 87.3, "film_principal_strains": [0.0531, -0.0602], "angle_as_laid_between_film_shortest_in_plane_bond_and_face_shortest_repeat_degrees": 12.1, "k_mesh": [4, 2, 1], "electron_barrier_with_HSE06_edges_eV": 2.69, "ceramic_HSE06_gap_on_its_mesh_eV": 5.71, "barrier_range_over_the_middle_atoms_eV": 0.84, "barrier_definition": "The bulk's HSE06 conduction edge, lined up on the electrostatic potential at the slab's middle atoms, less the slab's r²SCAN+rVV10 Fermi level. The range is the span of those atoms' line-ups. That span is between single sites of a thin, relaxed slab, and isn't the mean's error. In 173 test designs the innermost atoms alone moved the mean by at most about 0.25 eV.", "bulk_HSE06_and_r2SCAN_edges_seconds_on_16_CPUs": 60, "crystals": ["HfO₂ is indexed in P21/c, with a = 5.092 Å, b = 5.184 Å, c = 5.259 Å, β = 99.3°, as DFT relaxed it."], "structure_relaxed_by_PET_MAD": {"cell_angstrom": [[-3.48, 6.513, 0.0], [-9.924, -6.513, 0.0], [0.0, 0.0, 27.273]], "elements": ["O", "O", "O", "O", "O", "O", "Hf", "Hf", "O", "O", "Hf", "Hf", "Hf", "Hf", "O", "O", "Hf", "Hf", "O", "O", "O", "O", "O", "O", "O", "O", "O", "O", "O", "O", "Hf", "Hf", "O", "O", "Hf", "Hf", "Hf", "Hf", "O", "O", "Hf", "Hf", "O", "O", "O", "O", "O", "O", "O", "O", "O", "O", "O", "O", "Hf", "Hf", "O", "O", "Hf", "Hf", "Hf", "Hf", "O", "O", "Hf", "Hf", "O", "O", "O", "O", "O", "O", "Ir", "Ir", "Ir", "Ir", "Ir", "Ir", "Ir", "Ir", "Ir", "Ir", "Ir", "Ir", "Ir", "Ir", "Ir", "Ir", "Ir", "Ir", "Ir", "Ir", "Ir", "Ir", "Ir", "Ir", "Ir", "Ir", "Ir", "Ir", "Ir", "Ir", "Ir", "Ir", "Ir", "Ir", "Ir", "Ir", "Ir", "Ir", "Ir", "Ir", "Ir", "Ir", "Ir", "Ir", "Ir", "Ir", "Ir", "Ir"], "positions_angstrom": [[-4.999, 1.59, 5.5], [-8.221, -4.924, 5.5], [-2.051, 2.442, 5.941], [-8.753, 2.442, 5.941], [-3.516, 5.781, 6.031], [-6.738, -0.733, 6.031], [-9.978, -5.011, 6.378], [-6.756, 1.502, 6.378], [-9.831, -2.896, 6.38], [-6.609, 3.618, 6.38], [-11.821, -2.125, 6.647], [-5.119, -2.125, 6.647], [-8.52, -1.416, 6.925], [-5.298, 5.097, 6.925], [-10.458, -0.54, 6.684], [-3.756, -0.54, 6.684], [-3.646, 1.513, 6.936], [-10.348, 1.513, 6.936], [-3.848, 3.661, 7.434], [-7.07, -2.853, 7.434], [-1.65, 0.548, 7.64], [-8.352, 0.548, 7.64], [-5.585, 1.445, 7.983], [-8.807, -5.068, 7.983], [-11.586, -2.422, 8.615], [-4.884, -2.422, 8.615], [-8.805, -1.725, 8.985], [-5.583, 4.788, 8.985], [-3.37, 1.727, 9.221], [-10.072, 1.727, 9.221], [-3.614, 3.913, 9.527], [-6.836, -2.6, 9.527], [-3.41, 5.942, 9.63], [-6.632, -0.571, 9.63], [-1.874, 0.314, 9.787], [-8.576, 0.314, 9.787], [-5.344, 0.984, 9.957], [-8.566, -5.53, 9.957], [-10.497, -4.638, 10.1], [-7.294, 1.87, 10.12], [-10.314, -2.626, 10.239], [-7.095, 3.891, 10.23], [-10.544, -0.434, 10.539], [-3.824, -0.43, 10.533], [-5.113, 3.009, 10.77], [-8.34, -3.498, 10.813], [-2.306, 3.738, 11.128], [-5.546, -2.733, 11.126], [-8.357, -0.204, 11.808], [-1.671, -0.023, 11.837], [-5.535, 0.76, 12.101], [-8.819, -5.807, 12.146], [-10.07, -2.372, 12.38], [-6.807, 4.177, 12.334], [-10.324, -0.176, 12.648], [-3.627, -0.173, 12.657], [-3.468, 1.849, 13.006], [-10.146, 1.839, 12.785], [-5.394, 2.743, 12.916], [-8.621, -3.82, 12.947], [-2.135, 3.414, 13.141], [-5.276, -3.153, 13.114], [-4.08, 4.298, 13.162], [-7.316, -2.325, 13.538], [-7.023, -0.16, 13.373], [-0.392, -0.196, 13.41], [-10.54, -4.542, 13.658], [-7.296, 1.939, 13.413], [-11.847, -1.109, 13.817], [-5.173, -1.14, 13.591], [-9.027, -0.216, 14.307], [-2.388, -0.326, 14.391], [-1.149, -0.677, 16.05], [-2.983, 2.579, 16.104], [-3.763, -0.078, 16.07], [-4.581, -2.776, 16.102], [-5.514, 3.131, 16.065], [-6.325, 0.48, 16.068], [-7.16, -2.945, 15.627], [-8.221, -5.279, 15.911], [-8.973, 1.165, 16.019], [-9.235, -1.467, 15.929], [-0.398, 2.688, 15.668], [-2.002, 5.111, 15.943], [0.382, 0.372, 17.948], [-1.367, 3.61, 17.96], [-2.107, 0.964, 17.953], [-2.913, -1.755, 17.965], [-3.856, 4.258, 17.933], [-4.63, 1.543, 17.957], [-5.4, -1.107, 17.909], [-6.209, -3.81, 17.945], [-7.187, 2.066, 17.936], [-7.923, -0.609, 17.973], [-8.752, -3.324, 17.81], [-10.481, -0.11, 17.924], [-1.246, -0.644, 19.856], [-2.986, 2.612, 19.856], [-3.77, -0.102, 19.856], [-4.554, -2.815, 19.856], [-5.51, 3.155, 19.856], [-6.294, 0.441, 19.856], [-7.078, -2.273, 19.856], [-7.862, -4.986, 19.856], [-8.818, 0.984, 19.856], [-9.602, -1.73, 19.856], [-0.462, 2.07, 19.856], [-2.202, 5.326, 19.856], [0.408, 0.441, 21.773], [-1.332, 3.698, 21.773], [-2.116, 0.984, 21.773], [-2.9, -1.73, 21.773], [-3.856, 4.241, 21.773], [-4.64, 1.527, 21.773], [-5.424, -1.187, 21.773], [-6.208, -3.901, 21.773], [-7.165, 2.07, 21.773], [-7.949, -0.644, 21.773], [-8.733, -3.358, 21.773], [-10.473, -0.102, 21.773]]}, "structure_relaxed_by_DFT": {"cell_angstrom": [[-3.48, 6.513, 0.0], [-9.924, -6.513, 0.0], [0.0, 0.0, 27.273]], "elements": ["O", "O", "O", "O", "O", "O", "Hf", "Hf", "O", "O", "Hf", "Hf", "Hf", "Hf", "O", "O", "Hf", "Hf", "O", "O", "O", "O", "O", "O", "O", "O", "O", "O", "O", "O", "Hf", "Hf", "O", "O", "Hf", "Hf", "Hf", "Hf", "O", "O", "Hf", "Hf", "O", "O", "O", "O", "O", "O", "O", "O", "O", "O", "O", "O", "Hf", "Hf", "O", "O", "Hf", "Hf", "Hf", "Hf", "O", "O", "Hf", "Hf", "O", "O", "O", "O", "O", "O", "Ir", "Ir", "Ir", "Ir", "Ir", "Ir", "Ir", "Ir", "Ir", "Ir", "Ir", "Ir", "Ir", "Ir", "Ir", "Ir", "Ir", "Ir", "Ir", "Ir", "Ir", "Ir", "Ir", "Ir", "Ir", "Ir", "Ir", "Ir", "Ir", "Ir", "Ir", "Ir", "Ir", "Ir", "Ir", "Ir", "Ir", "Ir", "Ir", "Ir", "Ir", "Ir", "Ir", "Ir", "Ir", "Ir", "Ir", "Ir"], "positions_angstrom": [[-4.999, 1.59, 5.5], [-8.221, -4.924, 5.5], [-2.051, 2.442, 5.941], [-8.753, 2.442, 5.941], [-3.516, 5.781, 6.031], [-6.738, -0.733, 6.031], [-9.978, -5.011, 6.378], [-6.756, 1.502, 6.378], [-9.831, -2.896, 6.38], [-6.609, 3.618, 6.38], [-11.821, -2.125, 6.647], [-5.119, -2.125, 6.647], [-8.52, -1.416, 6.925], [-5.298, 5.097, 6.925], [-10.458, -0.54, 6.684], [-3.756, -0.54, 6.684], [-3.646, 1.513, 6.936], [-10.348, 1.513, 6.936], [-3.848, 3.661, 7.434], [-7.07, -2.853, 7.434], [-1.65, 0.548, 7.64], [-8.352, 0.548, 7.64], [-5.585, 1.445, 7.983], [-8.807, -5.068, 7.983], [-11.586, -2.422, 8.615], [-4.884, -2.422, 8.615], [-8.805, -1.725, 8.985], [-5.583, 4.788, 8.985], [-3.37, 1.727, 9.221], [-10.072, 1.727, 9.221], [-3.614, 3.913, 9.527], [-6.836, -2.6, 9.527], [-3.41, 5.942, 9.63], [-6.632, -0.571, 9.63], [-1.874, 0.314, 9.787], [-8.576, 0.314, 9.787], [-5.344, 0.984, 9.957], [-8.566, -5.53, 9.957], [-10.502, -4.638, 10.101], [-7.304, 1.866, 10.105], [-10.312, -2.628, 10.236], [-7.087, 3.88, 10.229], [-10.558, -0.438, 10.523], [-3.839, -0.44, 10.505], [-5.12, 3.007, 10.745], [-8.344, -3.501, 10.801], [-2.303, 3.746, 11.109], [-5.55, -2.741, 11.105], [-8.375, -0.237, 11.78], [-1.682, -0.055, 11.793], [-5.547, 0.759, 12.084], [-8.83, -5.827, 12.129], [-10.081, -2.391, 12.375], [-6.806, 4.168, 12.32], [-10.337, -0.191, 12.636], [-3.651, -0.191, 12.626], [-3.468, 1.836, 12.931], [-10.161, 1.825, 12.75], [-5.414, 2.729, 12.949], [-8.633, -3.833, 12.938], [-2.154, 3.384, 13.11], [-5.285, -3.169, 13.083], [-4.086, 4.285, 13.097], [-7.345, -2.325, 13.491], [-7.03, -0.164, 13.349], [-0.407, -0.226, 13.349], [-10.561, -4.59, 13.606], [-7.349, 1.913, 13.311], [-11.863, -1.128, 13.797], [-5.194, -1.157, 13.537], [-9.042, -0.219, 14.274], [-2.4, -0.322, 14.319], [-1.195, -0.74, 15.956], [-2.958, 2.583, 15.998], [-3.77, -0.09, 15.972], [-4.543, -2.775, 16.009], [-5.49, 3.113, 15.976], [-6.256, 0.512, 15.979], [-7.114, -2.841, 15.578], [-8.086, -5.16, 15.876], [-8.844, 1.132, 15.928], [-9.303, -1.53, 15.866], [-0.374, 2.639, 15.579], [-2.094, 5.207, 15.898], [0.402, 0.33, 17.789], [-1.34, 3.601, 17.839], [-2.067, 0.966, 17.838], [-2.897, -1.779, 17.842], [-3.832, 4.254, 17.818], [-4.585, 1.54, 17.842], [-5.372, -1.111, 17.806], [-6.18, -3.813, 17.837], [-7.175, 2.048, 17.816], [-7.884, -0.606, 17.829], [-8.712, -3.322, 17.737], [-10.451, -0.107, 17.807], [-1.222, -0.652, 19.752], [-2.962, 2.604, 19.752], [-3.746, -0.11, 19.752], [-4.53, -2.824, 19.752], [-5.486, 3.147, 19.752], [-6.27, 0.433, 19.752], [-7.054, -2.281, 19.752], [-7.838, -4.995, 19.752], [-8.794, 0.976, 19.752], [-9.578, -1.738, 19.752], [-0.438, 2.061, 19.752], [-2.178, 5.318, 19.752], [0.432, 0.433, 21.669], [-1.308, 3.69, 21.669], [-2.092, 0.976, 21.669], [-2.876, -1.738, 21.669], [-3.832, 4.232, 21.669], [-4.616, 1.519, 21.669], [-5.4, -1.195, 21.669], [-6.184, -3.909, 21.669], [-7.14, 2.061, 21.669], [-7.924, -0.652, 21.669], [-8.708, -3.366, 21.669], [-10.448, -0.11, 21.669]]}, "notes_on_the_results": {"warnings": ["Relaxed from where they part, the two sides would give 1.71 J/m². The work to part is less, since a side lies lower when it's relaxed as it was first made."]}, "run_times": ["search of a film's placings with PET-MAD (120 atoms): 86 s on 16 vCPUs (Intel Xeon).", "r²SCAN+rVV10 relaxation of a slab, 5 runs (48 to 120 atoms): 52 to 533 s each on 16 vCPUs (AMD EPYC, Intel Xeon).", "r²SCAN+rVV10 levels of a slab (120 atoms): 80 s on 16 vCPUs (AMD EPYC)."]}